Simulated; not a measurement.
{"formula": "Lu(BH4)3", "space_group": "Fm-3c", "property": "refractive index and optical absorption", "method": {"name": "r²SCAN by independent particles, moved to HSE06's gap, without excitons, local fields, phonons or spin–orbit coupling", "program": "dft", "known_error": "In our tests on 54 crystals with direct gaps over 1.2 eV, it missed the refractive index measured below the gap by 3% on average, while Abbe numbers were about a quarter too high, and absorption near the edge was often only half the measured."}, "notes": ["The onsets share the error of HSE06's gap. In our tests on 19 crystals other than halides to which it gave over 6 eV, HSE06 missed the measured gap, mostly an edge of absorption, by 0.65 eV on average, and was usually too narrow.", "The remaining notes are on the crystal's structure and ground state.", "The gap in r²SCAN is typically 20 to 30% too narrow, by our tests."], "caution": "Some of these results are doubtful; see the notes after them.", "values": {"refractive_index_at_long_wavelengths": 1.66, "electronic_permittivity": 2.76, "refractive_index_at_589_nm": 1.69, "abbe_number": 36, "onset_of_direct_absorption_at_1_per_μm_eV": 6.03, "onset_above_band_gap_eV": 0.0, "onset_of_direct_absorption_at_10_per_μm_eV": 6.2, "direct_absorption_at_589_nm_per_μm": 0, "efficiency_of_an_ideal_solar_cell_0.5_μm_thick_by_direct_absorption_percent": 0.0}, "structure": {"cell": {"a": 10.759}, "sites": [["Lu", "8b", 0, 0, 0], ["B", "24c", 0.25, 0, 0], ["H", "96i", 0, 0.0946, 0.1874]], "relaxed_in": "r²SCAN", "starting_structure": "a calculated one from the Materials Project"}, "ground_state": {"method": "r²SCAN", "program": "dft", "energy_above_hull_meV_per_atom": 0, "magnetic_order": "none"}, "notes_on_the_results": {"notes": ["Every transition is moved up by 0.88 eV, which makes the least direct gap 6.03 eV, as in HSE06. That is also its band gap.", "The transition across r²SCAN's least direct gap, at Γ, is allowed: its Kane energy 2|p|²/m is 2.70 eV, as a mean over polarisations. Several states lie at each end, and the Kane energy is summed over those at one end.", "Up to 13 eV, the mean ε₂, smoothed by 0.1 eV, has peaks of 3.5 at 8.3 eV, 3.7 at 9.5 eV and 4.2 at 10.9 eV.", "Spin–orbit coupling, which is left out, narrows the band gap by 0.08 eV, and may move the onsets by as much."]}, "run_times": {"this_property": ["HSE06 single point with band energies (32 atoms, 16 k-points, bands at 2 k-points): 12 s on 16 vCPUs (AMD EPYC).", "r²SCAN single point with independent-particle optics (32 atoms, 4×4×4 k-mesh, 133 bands, k·p interpolation between the k-points): 35 s on 4 vCPUs (AMD EPYC).", "r²SCAN single point with independent-particle optics (32 atoms, 4×4×4 k-mesh, 1 k-point for the optics, 62 empty bands): 12 s on 4 vCPUs (AMD EPYC).", "Together these used 6.3 vCPU-minutes."]}}